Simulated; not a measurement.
{"formula": "Gd5Pb3", "space_group": "P6_3/mcm", "property": "phonon spectrum", "method": {"name": "harmonic phonons by finite displacements in r²SCAN", "program": "The DFT code for the forces and phonopy 4.13 for the interpolation, with our own scripts for the force constants and sums", "known_error": "In our tests on crystals that r²SCAN makes magnetic metals, the highest optical frequency at Γ, without any longitudinal shift, was typically 4% from the measured one and at worst 19% (12 crystals), but it gave a stable ferromagnet (hcp Co) a large imaginary mode in two programs."}, "notes": ["The force constants are from frozen waves at 4 distinct wavevectors, on a superlattice that is at least 13 Å across.", "The electrons are smeared by 0.15 eV, which weakens any anomaly that comes from the Fermi surface.", "The sums over the modes are given whether or not the crystal survives to each temperature, and leave out anharmonicity, thermal expansion, the electrons' part and the spins' part.", "The k-points can move a metal's low modes far: in our tests a denser mesh raised one by half in one metal, and made a large imaginary one real in another.", "An instability that the Fermi surface causes between the calculated wavevectors could be missed, as could a weak one to a uniform strain.", "The Debye temperature is that of a Debye spectrum with the same mean frequency, and can lie far from the usual one, which rests on the sound waves.", "The dispersion's lines are in the reciprocal axes of the conventional cell, and run from Γ up to the wave that doubles the primitive cell. A point with * is interpolated, which is least sure for the lowest branches, and can make a real mode imaginary.", "The vibrations are calculated without spin–orbit coupling, which can shift them with such heavy atoms.", "The remaining notes are on the crystal's structure and ground state.", "r²SCAN can choose the wrong magnetic order in a metal."], "values": {"has_imaginary_modes": false, "highest_frequency_cm-1": 145, "optical_frequencies_at_gamma_cm-1": [49, 49, 52, 52, 53, 55, 55, 60, 60, 61, 61, 65, 66, 68, 69, 70, 70, 74, 78, 78, 80, 80, 80, 88, 88, 89, 90, 92, 92, 102, 102, 104, 105, 107, 107, 114, 114, 121, 131, 131, 131, 133, 133, 135, 145], "frequencies_at_zone_boundary_cm-1": {"M": [30, 31, 39, 40, 48, 48, 50, 50, 55, 56, 56, 59, 60, 61, 65, 68, 68, 71, 72, 73, 74, 74, 75, 80, 84, 84, 85, 90, 90, 92, 93, 94, 96, 97, 103, 103, 103, 106, 106, 111, 125, 132, 132, 133, 133, 134, 139, 140], "A": [42, 42, 42, 42, 53, 53, 55, 55, 55, 55, 62, 62, 62, 62, 65, 65, 66, 66, 67, 67, 70, 70, 70, 70, 77, 77, 77, 77, 94, 94, 96, 96, 98, 98, 98, 98, 111, 111, 112, 112, 112, 112, 132, 132, 132, 132, 136, 136], "L": [43, 43, 46, 46, 51, 51, 52, 52, 58, 58, 59, 59, 61, 61, 63, 63, 63, 63, 67, 67, 75, 75, 75, 75, 81, 81, 85, 85, 86, 86, 96, 96, 102, 102, 102, 102, 104, 104, 109, 109, 109, 109, 132, 132, 134, 134, 136, 136]}, "dispersion_cm-1": {"(ζ, 0, 0)": {"ζ = 0": [0, 0, 0, 49, 49, 52, 52, 53, 55, 55, 60, 60, 61, 61, 65, 66, 68, 69, 70, 70, 74, 78, 78, 80, 80, 80, 88, 88, 89, 91, 92, 92, 102, 102, 104, 105, 107, 107, 114, 114, 121, 131, 131, 131, 133, 133, 135, 145], "ζ = 1/4*": [18, 19, 34, 44, 47, 49, 50, 52, 53, 58, 60, 60, 60, 62, 63, 64, 65, 68, 71, 73, 77, 78, 78, 80, 81, 82, 85, 88, 91, 92, 96, 96, 97, 102, 102, 102, 103, 104, 111, 113, 124, 130, 131, 132, 133, 134, 137, 143], "ζ = 1/2": [30, 31, 39, 40, 48, 48, 50, 50, 55, 56, 56, 59, 60, 61, 65, 68, 68, 71, 72, 73, 74, 74, 75, 80, 84, 84, 85, 90, 90, 92, 93, 94, 96, 97, 103, 103, 103, 106, 106, 111, 125, 132, 132, 133, 133, 134, 139, 140]}, "(ζ, ζ, 0)": {"ζ = 0": [0, 0, 0, 49, 49, 52, 52, 53, 55, 55, 60, 60, 61, 61, 65, 66, 68, 69, 70, 70, 74, 78, 78, 80, 80, 80, 88, 88, 89, 91, 92, 92, 102, 102, 104, 105, 107, 107, 114, 114, 121, 131, 131, 131, 133, 133, 135, 145], "ζ = 1/3*": [36, 36, 38, 38, 43, 45, 47, 49, 49, 58, 58, 63, 64, 64, 67, 69, 69, 69, 74, 74, 74, 76, 76, 77, 80, 86, 86, 86, 86, 89, 95, 95, 97, 99, 100, 100, 104, 106, 109, 109, 128, 130, 130, 133, 134, 134, 139, 139], "ζ = 1/2": [30, 31, 39, 40, 48, 48, 50, 50, 55, 56, 56, 59, 60, 61, 65, 68, 68, 71, 72, 73, 74, 74, 75, 80, 84, 84, 85, 90, 90, 92, 93, 94, 96, 97, 103, 103, 103, 106, 106, 111, 125, 132, 132, 133, 133, 134, 139, 140]}, "(0, 0, ζ)": {"ζ = 0": [0, 0, 0, 49, 49, 52, 52, 53, 55, 55, 60, 60, 61, 61, 65, 66, 68, 69, 70, 70, 74, 78, 78, 80, 80, 80, 88, 88, 89, 91, 92, 92, 102, 102, 104, 105, 107, 107, 114, 114, 121, 131, 131, 131, 133, 133, 135, 145], "ζ = 1/4*": [23, 23, 34, 52, 52, 53, 53, 53, 54, 54, 60, 60, 60, 62, 62, 65, 65, 69, 70, 72, 72, 73, 73, 78, 78, 83, 83, 84, 84, 88, 95, 95, 101, 101, 102, 107, 109, 109, 114, 114, 114, 125, 131, 131, 132, 133, 133, 141], "ζ = 1/2": [42, 42, 42, 42, 53, 53, 55, 55, 55, 55, 62, 62, 62, 62, 65, 65, 66, 66, 67, 67, 70, 70, 70, 70, 77, 77, 77, 77, 94, 94, 96, 96, 98, 98, 98, 98, 111, 111, 112, 112, 112, 112, 132, 132, 132, 132, 136, 136]}}, "density_of_states": {"bin_width_cm-1": 10, "percent_of_modes": [0, 0, 1, 2, 8, 12, 16, 11, 10, 9, 12, 4, 2, 12, 0]}, "mean_frequency_cm-1": 83, "mean_frequency_by_element_cm-1": {"Gd": 85, "Pb": 80}, "debye_temperature_of_the_mean_frequency_K": 159, "widest_gap_cm-1": 0, "zero_point_energy_meV_per_atom": 15.5, "vibrational_free_energy_meV_per_atom": {"50 K": 14, "100 K": 5, "200 K": -29, "298 K": -75, "600 K": -260, "1000 K": -566}, "vibrational_entropy_J_per_K_mol_atoms": {"50 K": 10.4, "100 K": 23.8, "200 K": 39.9, "298 K": 49.6, "600 K": 66.9, "1000 K": 79.6}, "isochoric_heat_capacity_J_per_K_mol_atoms": {"50 K": 15.9, "100 K": 22.0, "200 K": 24.1, "298 K": 24.6, "600 K": 24.9, "1000 K": 24.9}, "isochoric_specific_heat_at_298_K_J_per_g_K": 0.14, "mean_on_site_force_constant_N_per_m": {"Gd": 75, "Pb": 88}, "rms_displacement_along_one_axis_at_298_K_Å": {"Gd": 0.101, "Pb": 0.095}, "rms_displacement_along_one_axis_at_0_K_Å": {"Gd": 0.038, "Pb": 0.034}, "rms_displacement_by_axis_at_298_K_Å": {"Gd": {"c": 0.107, "perpendicular to c": 0.098}, "Pb": {"c": 0.104, "perpendicular to c": 0.09}}}, "structure": {"cell": {"a": 9.24, "c": 6.613}, "sites": [["Gd", "4d", "1/3", "2/3", 0], ["Gd", "6g", 0.259, 0, 0.25], ["Pb", "6g", 0.6166, 0, 0.25]], "relaxed_in": "r²SCAN", "starting_structure": "a calculated one from the Materials Project"}, "ground_state": {"method": "r²SCAN", "program": "dft", "energy_above_hull_meV_per_atom": 0, "magnetic_order": "ferromagnetic"}, "notes_on_the_results": {"notes": ["The zone's boundary is listed only where a wave doubles the cell. The softest mode there has 55% of its kinetic energy on Gd and 45% on Pb, and moves the atoms mostly perpendicular to c.", "The spectrum has no gap wider than 6 cm⁻¹.", "The forces are those of its calculated ferromagnetic order at 0 K."]}, "run_times": {"this_property": ["r²SCAN single point, 25 runs (spin-polarised): from 66 s (16 atoms, 288 k-points) to 14 min (32 atoms, 144 k-points) on 16 vCPUs, summing to 3.1 h.", "phonopy, phonon spectrum and thermal properties from given force constants (16 atoms): 2 s on 4 vCPUs (AMD EPYC).", "phonopy, phonon density of states from given force constants (16 atoms): 2 s on 4 vCPUs (AMD EPYC).", "phonopy, phonon dispersion from given force constants (16 atoms): 2 s on 4 vCPUs (AMD EPYC).", "Together these used 49 vCPU-hours."]}}